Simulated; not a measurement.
{"formula": "Ca2Pt3InSi4", "space_group": "P-4m2", "property": "orbital make-up of the electronic states", "method": {"name": "r²SCAN, with Löwdin's projections of the states", "program": "our DFT code", "known_error": "In our tests on 61 crystals, our DFT code and VASP agreed within 0.05 eV on a centre and 1 point on a share nine times in ten, but another choice of orbitals often changes a share by 10 to 60% of itself, and typically moves a centre by 0.1 eV, or by 0.3 for an early metal's d and 0.7 for a metal's p."}, "notes": ["Our DFT code projects the states on free atoms' orbitals, made orthogonal by Löwdin's method, and our own script averages over energy, so counts and shares are approximate.", "A shell's centre is the mean energy of the middle 80% of its filled states, over all its element's atoms, and its marks are the means around their 10% and 90% points. Its count includes its share of the bonds, so a formally empty shell has one too.", "Energies are from the Fermi level, and states are counted down to −12 eV, or −17 for In 5s, In 5p and Si 3p. A shell may have gaps between its marks, so its centre is a mean and needn't be a level. Weight in a distant band can pull a mark far out, and the centre too.", "Densities of states are of both spins, and are converged to about 5%, except beside narrow peaks and in dips. Those at the Fermi level are averaged over about 0.1 eV, so beside a steep edge they take in its tail.", "The rest of the states lies in shells that aren't named, such as most elements' outer s, or in no orbital, as between the atoms. Most metals' empty p shells aren't projected on, so their neighbours' counts and shares take in part of that weight.", "The empty d shell of Ca is projected on for the shares, and not for the counts.", "The d shell of Ca is wide enough to take in part of the neighbours' states, so its weight at the Fermi level can be too high.", "These states are calculated without spin–orbit coupling, which would split In 5p and Pt 5d."], "values": {"filled_shells": {"Pt 5d": {"electrons_per_atom": 9.0, "centre_eV": -4.25, "lower_mark_eV": -6.3, "upper_mark_eV": -2.0}, "In 5s": {"electrons_per_atom": 1.0, "centre_eV": -7.12, "lower_mark_eV": -10.6, "upper_mark_eV": -2.0}, "In 5p": {"electrons_per_atom": 2.3, "centre_eV": -4.54, "lower_mark_eV": -9.2, "upper_mark_eV": -1.0}, "Si 3p": {"electrons_per_atom": 3.1, "centre_eV": -3.74, "lower_mark_eV": -7.4, "upper_mark_eV": -0.6}}, "states_at_the_fermi_level_per_eV_per_atom": 0.35, "mean_states_per_eV_per_atom_in_ranges_from_the_fermi_level": {"−1.5 to 0 eV": 0.45, "−0.3 to 0 eV": 0.38, "0 to 0.3 eV": 0.29, "0 to 1.5 eV": 0.25}, "shares_at_the_fermi_level_percent": {"Si 3p": 42, "Pt 5d": 20, "Ca 3d": 15, "In 5p": 5, "In 5s": 1, "the rest": 17}, "states_at_the_fermi_level_per_eV_per_atom_of_its_element": {"Ca 3d": 0.27, "Pt 5d": 0.23, "In 5s": 0.024, "In 5p": 0.16, "Si 3p": 0.37}}, "structure": {"cell": {"a": 4.196, "c": 10.372}, "sites": [["Ca", "2g", 0, 0.5, 0.2596], ["Pt", "1a", 0, 0, 0], ["Pt", "2g", 0, 0.5, 0.6183], ["In", "1b", 0.5, 0.5, 0], ["Si", "1c", 0.5, 0.5, 0.5], ["Si", "1d", 0, 0, 0.5], ["Si", "2g", 0, 0.5, 0.847]], "relaxed_in": "r²SCAN", "starting_structure": "a calculated one from the Alexandria database"}, "ground_state": {"method": "r²SCAN", "program": "our DFT code", "energy_above_hull_meV_per_atom": 44, "magnetic_order": "none"}, "notes_on_the_results": {"notes": ["Within 1.5 eV of the Fermi level the density of states, per eV and atom and averaged over about 0.1 eV, is highest (0.51) at −1.15 eV. Within 1.5 eV of the Fermi level it is lowest (0.21) at +1.40 eV."]}, "run_times": {"this_property": ["Our DFT code, r²SCAN single point with density of states, 2 runs (10 atoms, 324 k-points, 1,792-point k-mesh for the density of states): 15 to 37 s each on 16 vCPUs.", "Of these, the runs added for the analysis of the shells (methods run: r²SCAN) used 9.9 vCPU-minutes.", "Of these, the runs added for the analysis of the Fermi level (methods run: r²SCAN) used 4.0 vCPU-minutes.", "A calculation may also rest on runs that weren't added for it."]}}